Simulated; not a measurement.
{"formula": "NaBeZnAs2", "space_group": "C2/m", "property": "band gap", "method": {"name": "HSE06, without phonons or spin–orbit coupling, but for the values that name the coupling", "program": "dft", "known_error": "In our tests on 27 semiconductors to which it gave under 1 eV, HSE06 missed the measured gap by 0.2 eV on average."}, "notes": ["HSE06's band edges were sought on its k-mesh, at points where the ground state's bands lie at or near their edges, and where its own levels pointed to a narrower gap. So a place that symmetry doesn't fix is usually taken from those bands, and is only rough.", "Coordinates of k are in the reciprocal axes of the conventional cell."], "values": {"band_gap_eV": 0.78, "gap_type": "indirect", "valence_top_at": "zone-boundary point k = (0, 0, 0.5)", "conduction_bottom_at": "near k = (0.74, 0.42, 0.09)", "least_direct_gap_eV": 1.18, "least_direct_gap_at": "near k = (0.41, 0, −0.4)", "band_gap_with_spin_orbit_eV": 0.78}, "structure": {"cell": {"a": 12.23, "b": 4.039, "c": 8.115, "beta": 114.23}, "sites": [["Na", "4i", 0.2042, 0, 0.1413], ["Be", "4i", 0.0141, 0, 0.7129], ["Zn", "4i", 0.3591, 0, 0.59], ["As", "4i", 0.1495, 0, 0.5885], ["As", "4i", 0.4565, 0, 0.1169]], "relaxed_in": "r²SCAN", "starting_structure": "a calculated one from the Alexandria database"}, "ground_state": {"method": "r²SCAN", "program": "dft", "energy_above_hull_meV_per_atom": 51, "band_gap_eV": 0.49, "magnetic_order": "none"}, "notes_on_the_results": {"notes": ["Spin–orbit coupling doesn't change the gap in r²SCAN on this structure, and so is taken not to change HSE06's."]}, "run_times": {"this_property": ["HSE06 single point with band energies (10 atoms, 108 k-points, bands at 8 k-points): 33 s on 16 vCPUs (Intel Xeon).", "r²SCAN+SOC single point with band energies (10 atoms, 108 k-points, with a search for the band edges over many further k-points): 11 s on 16 vCPUs (Intel Xeon).", "Together these used 12 vCPU-minutes.", "Of these, the runs added for a study of the band edges with spin–orbit coupling (methods run: r²SCAN+SOC) used 2.9 vCPU-minutes.", "A calculation may also rest on runs that weren't added for it."]}}